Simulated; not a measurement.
{"formula": "La2FeC2", "space_group": "Pnma", "property": "a calculation that gave no result", "of": {"calculation": "the spins' linear response", "settings": {"transition": "Néel", "functional": "r2SCAN"}}, "method": {"name": "the spins' linear response, for the crystal as relaxed in r²SCAN", "program": "dft"}, "notes": ["The remaining notes are on the crystal's structure and ground state.", "r²SCAN puts the magnetic metals Cr, Fe and Co too low in energy beside many of their compounds, so one that has been made can seem unstable, most of all where that element is among its competing phases.", "r²SCAN can give a metal moments that are too large, or that the real one lacks, and can choose the wrong order."], "caution": "The crystal's structure or ground state is in some doubt; see the notes after the results.", "structure": {"cell": {"a": 6.057, "b": 5.298, "c": 11.163}, "sites": [["La", "4c", 0.0519, 0.25, 0.2099], ["La", "4c", 0.2288, 0.25, 0.5453], ["Fe", "4c", 0.2379, 0.25, 0.8371], ["C", "4c", 0.2278, 0.25, -0.002], ["C", "4c", 0.4911, 0.25, 0.7526]], "relaxed_in": "r²SCAN", "starting_structure": "a guess, made by putting other elements into a known structure and scaling its cell"}, "ground_state": {"method": "r²SCAN", "program": "dft", "energy_above_hull_meV_per_atom": 123, "magnetic_order": "antiferromagnetic"}, "notes_on_the_results": {"notes": ["The calculation in r²SCAN gave no ordering temperature. The response couldn't be completed, as happens where a moment dies on the finer mesh or the state is unstable, so there are no values.", "The remaining notes are on the crystal's structure and ground state.", "The crystal's relaxation moved far from the starting structure."]}, "run_times": {"this_calculation": ["r²SCAN single point (20 atoms, 48 k-points, spin-polarised, light settings): 14 s on 16 vCPUs (Intel Xeon).", "r²SCAN single point with exchange couplings, stopped by an error (20 atoms, 256 k-points, spin-polarised): 70 min on 32 vCPUs (Intel Xeon).", "Together these used 37 vCPU-hours."]}}